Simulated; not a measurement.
{"series": "Ni(dmap)2* → Ni(CH3N(CH3)CH2C(CH3)O)(dmap)* + H* (dmap is 1-dimethylamino-2-propoxide, C5H12NO), on the clean faces of conductors", "what_changes": "the face", "about": "These values are gathered from the members' own records, and the series may have further members that aren't given here. A pair of members is compared in the methods that have both. The methods disagree on it if two put it in opposite orders, each by more than any stated margin, and it's otherwise too close to tell if one is within that margin. Signs are counted likewise. A percentage is null where the mean size is within the margin. Agreement between methods doesn't show that they're right.", "quantities": [{"quantity": "the reaction's energy, in eV"}, {"quantity": "the barrier, as the rise from the reactants to the highest of them, the top and the products, in eV", "methods_and_checks": ["Plane-wave PAW DFT. rev-vdW-DF2 made the structures and vibrations, from starts that learned potentials proposed, and r²SCAN+rVV10, optB88-vdW and RPBE are single points on those structures. optB88-vdW is close kin to rev-vdW-DF2, so their agreement shows little, and RPBE has no dispersion, so it binds large fragments too weakly. A star marks what is adsorbed. Each fragment is alone in its cell on a clean face, where a film that grows is crowded and rough. Energies are electronic, with no zero-point energy unless they say so. Against 15 barriers of small molecules on Ru, Rh, Ir and NiAl, derived from measurements (three are those of functionals that match molecular beams, one of them RPBE), the mean absolute error was 0.41 eV (46% of the mean size) in rev-vdW-DF2, 0.50 (55%) in r²SCAN+rVV10, 0.35 (39%) in optB88-vdW and 0.16 (18%) in RPBE. On average rev-vdW-DF2 put the 7 from the gas 0.56 eV (77%) too low, the 5 splittings on the surface 0.29 eV (31%) too low and the 3 recombinations 0.28 eV (22%) too high. In rev-vdW-DF2, 29 differences between them of over 0.2 eV (0.87 on average) were 58% off, and 86% had the right sign. So rev-vdW-DF2 missed our pass mark (0.2 eV and 25%, with differences under 50% off and 85% right in sign). RPBE met it. Trends between faces are barely tested. No measured case had a halogen, a precursor or a large ligand, or was on Mo or a silicide. In all 26 whole reactions that were checked against tabulated enthalpies (of metal halides, carbonyls and RuO₄), all four methods put the way from the gaseous precursor to the film too far uphill, by a mean 1.6 to 1.9 eV a molecule (47% to 57% of the mean size). Their spread doesn't show this error, and how it's shared among the steps is unknown."], "members": [{"member": "Ni(111)", "rev-vdW-DF2": 0.79, "r²SCAN+rVV10": 1.04, "optB88-vdW": 0.86}, {"member": "NiAl(100)", "rev-vdW-DF2": 1.18, "r²SCAN+rVV10": 0.89, "optB88-vdW": 1.17}, {"member": "NiAl(110)", "note": "Ni(dmap)2* is taken as it lands from the gas, with no full bond from its Ni to the slab. A form with one may be much lower, and may be the one in which it lands on another face.", "rev-vdW-DF2": 1.31, "r²SCAN+rVV10": 1.27, "optB88-vdW": 1.44}, {"member": "NiSi(010)", "rev-vdW-DF2": 1.45, "r²SCAN+rVV10": 1.49, "optB88-vdW": 1.43}, {"member": "NiSi(111)", "rev-vdW-DF2": 1.87, "r²SCAN+rVV10": 1.96, "optB88-vdW": 1.97}, {"member": "NiSi₂(111)", "note": "On the lowest proposed path DFT couldn't converge this step's saddle, so the barrier is only an estimate, which may be too high or too low. Ni(dmap)2* is taken as it lands from the gas, with no full bond from its Ni to the slab. A form with one may be much lower, and may be the one in which it lands on another face.", "rev-vdW-DF2": 0.63, "r²SCAN+rVV10": 0.41, "optB88-vdW": 0.57}, {"member": "Ni₂Al₃(10-11)", "note": "Ni(CH3N(CH3)CH2C(CH3)O)(dmap)* is 0.31 eV higher in rev-vdW-DF2 in the lowest pose found with no bond past the usual limit.", "rev-vdW-DF2": 1.42, "r²SCAN+rVV10": 1.42, "optB88-vdW": 1.41}, {"member": "δ-Ni₂Si(100)", "note": "Ni(dmap)2* is taken as it lands from the gas, with no full bond from its Ni to the slab. A form with one may be much lower, and may be the one in which it lands on another face. ", "rev-vdW-DF2": 1.15, "r²SCAN+rVV10": 1.13, "optB88-vdW": 1.28}]}]}